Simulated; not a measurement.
{"material": "monolayer PtS₂ on Pt(100)", "family": "contacts to monolayer semiconductors", "design": {"channel": "PtS2", "contact": "Pt", "face": "(100)"}, "system": "monolayer PtS₂ on Pt(100)", "channel": "PtS₂", "contact": "Pt", "contact_structure": "fcc", "contact_face": "(100)", "method": "One unstrained sheet on a slab of the contact, relaxed in r²SCAN+rVV10 by our DFT code, with 0.1 eV of Gaussian smearing, from a structure that the learned potential PET-MAD had chosen and relaxed. The free sheet's HSE06 band edges, with spin–orbit shifts from r²SCAN in VASP, are placed by the electrostatic potential at the sheet's innermost atoms. The values are the cells' weighted mean.", "check_against_measurements": {"summary": "Against published spectra of 18 monolayers on clean conductors (such as those of Bruix et al.), hole barriers were 0.20 eV off (root mean square, and 0.64 at worst), and the change from one channel to another 0.13 eV off, while three monolayer transistors' electron barriers (Xing et al. and Liu et al.) were 0.16 to 0.63 eV under the calculated ones. The change from one contact to another is much less sure: in those spectra it was 0.23 eV off, no better than predicting no change (0.20), and in devices, mostly of thicker flakes that were calculated as one sheet, it was 0.34 eV off against 0.42, a gain that rests on one laboratory's series, with only 5 of 14 large calculated changes measured at half their size or more. One more measured contact gave no result, as its relaxation didn't settle. A later comparison, with one spectrum each of MoSSe, WSSe, PtTe₂, phosphorene, arsenene and PbI₂ (such as that of Sakano et al.), was worse: their hole barriers were 0.38 eV off (0.73 for phosphorene), and a change of channel 0.41 eV, against 0.73 for predicting none. Beyond those, only the dichalcogenides of Mo and W, PtSe₂, InSe and GaSe were compared. The other properties, the metallic compounds and most of the other contacts weren't.", "properties": {"electron barrier": {"bar": "missed, with an error of 0.23 eV in a change of contact in spectra, against 0.20 for predicting no change, though it met the bar in devices and, over all the spectra, for a change of channel", "least_change_taken_as_resolved": "0.45 eV"}, "hole barrier": {"bar": "missed, with an error of 0.23 eV in a change of contact in spectra, against 0.20 for predicting no change, though it met the bar in devices and, over all the spectra, for a change of channel", "least_change_taken_as_resolved": "0.45 eV"}}, "failed": {"a barrier's change between two contacts, against spectra": "an error in a change of 0.23 eV, against a bar of 0.40 and 0.20 for predicting no change, though it beat that against devices"}}, "limits": "This is an ideal, clean and static contact to an undoped sheet, unlike a metal that is evaporated straight onto one. The free sheet's edges are moved rigidly, which leaves out the contact's screening of the gap and the mixing of their states. Barriers read from transistors can be far lower. Only pure Fe, Co and Ni have spin, and no charge density wave is looked for, though a contact's free top layer can relax into one. The sheet can shift one thin slab's work function by up to about 0.3 eV.", "caution": "Some of these results are doubtful; see the notes after them.", "definitions": "The electron barrier is the sheet's conduction edge less the Fermi level, and the hole barrier the Fermi level less its valence edge. The spacing is between the two facing planes of atoms. The work of separation parts the two without letting either relax.", "free_sheet": {"structure": "1T", "lattice_A": [3.523, 3.523], "ionisation_energy_eV": 6.964, "electron_affinity_eV": 4.313}, "values": {"electron_barrier_eV": 1.2, "hole_barrier_eV": 1.451, "work_function_of_slab_underside_eV": 5.818, "vacuum_level_change_on_adding_sheet_eV": -0.436, "rigid_work_of_separation_J_per_m2": 1.903, "spacing_between_outer_planes_A": 2.08}, "cells": [{"contact_thickness": "5 planes", "contact_strains": [0.0234, -0.0373], "area_A2": 129.0, "weight": 0.5, "values": {"electron_barrier_eV": 1.196, "hole_barrier_eV": 1.454, "work_function_of_slab_underside_eV": 5.812, "vacuum_level_change_on_adding_sheet_eV": -0.433, "rigid_work_of_separation_J_per_m2": 1.898, "spacing_between_outer_planes_A": 2.081}, "largest_force_eV_per_A": 0.01, "structure_from_learned_potential": {"cell_A": [[0.0, 6.103, 0.0], [-21.14, 0.0, 0.0], [0.0, 0.0, 26.825]], "symbols": ["Pt", "S", "S", "Pt", "S", "S", "Pt", "S", "S", "Pt", "S", "S", "Pt", "S", "S", "Pt", "S", "S", "Pt", "S", "S", "Pt", "S", "S", "Pt", "S", "S", "Pt", "S", "S", "Pt", "S", "S", "Pt", "S", "S", "Pt", "Pt", "Pt", "Pt", "Pt", "Pt", "Pt", "Pt", "Pt", "Pt", "Pt", "Pt", "Pt", "Pt", "Pt", "Pt", "Pt", "Pt", "Pt", "Pt", "Pt", "Pt", "Pt", "Pt", "Pt", "Pt", "Pt", "Pt", "Pt", "Pt", "Pt", "Pt", "Pt", "Pt", "Pt", "Pt", "Pt", "Pt", "Pt", "Pt", "Pt", "Pt", "Pt", "Pt", "Pt", "Pt", "Pt", "Pt", "Pt", "Pt", "Pt", "Pt", "Pt", "Pt", "Pt", "Pt", "Pt", "Pt", "Pt", "Pt", "Pt", "Pt", "Pt", "Pt", "Pt", "Pt", "Pt", "Pt", "Pt", "Pt", "Pt", "Pt", "Pt", "Pt", "Pt", "Pt", "Pt", "Pt", "Pt", "Pt", "Pt", "Pt", "Pt", "Pt", "Pt"], "positions_A": [[-21.458, 4.092, 18.42], [-21.333, 6.146, 19.658], [-19.896, 5.029, 16.914], [-23.188, 7.152, 18.516], [-23.153, 9.18, 19.806], [-21.577, 8.2, 17.168], [-17.884, 4.147, 18.106], [-17.842, 6.16, 19.364], [-15.965, 5.269, 16.922], [-19.65, 7.155, 18.22], [-19.561, 9.208, 19.47], [-17.82, 8.146, 16.901], [-14.234, 4.28, 18.274], [-14.264, 6.333, 19.509], [-12.352, 5.325, 17.014], [-16.047, 7.261, 18.204], [-16.071, 9.332, 19.42], [-14.158, 8.396, 17.059], [-10.672, 4.303, 18.427], [-10.758, 6.308, 19.719], [-8.876, 5.32, 17.271], [-12.43, 7.347, 18.348], [-12.499, 9.406, 19.605], [-10.578, 8.342, 17.208], [-7.214, 4.219, 18.529], [-7.226, 6.242, 19.825], [-5.517, 5.154, 17.116], [-8.943, 7.321, 18.538], [-8.992, 9.355, 19.814], [-7.22, 8.344, 17.264], [-3.784, 4.115, 18.502], [-3.797, 6.122, 19.793], [-2.106, 5.136, 17.251], [-5.496, 7.198, 18.497], [-5.514, 9.225, 19.802], [-3.769, 8.147, 17.254], [-2.468, 5.021, 15.024], [-1.184, 2.488, 15.022], [0.016, -0.001, 14.97], [-4.985, 3.977, 15.013], [-3.73, 1.504, 15.043], [-8.71, 5.379, 15.033], [-7.432, 2.794, 15.057], [-6.196, 0.33, 14.991], [-11.224, 4.308, 14.972], [-9.985, 1.85, 15.042], [-14.893, 5.758, 14.941], [-13.672, 3.151, 14.989], [-12.421, 0.665, 14.979], [-17.393, 4.712, 15.004], [-16.198, 2.19, 14.964], [-19.864, 3.631, 14.952], [-18.686, 1.108, 14.967], [-1.865, 0.718, 12.971], [-0.622, 4.308, 12.971], [-20.518, 1.795, 12.971], [-4.352, 5.744, 12.971], [-3.109, 3.231, 12.971], [-8.083, 1.077, 12.971], [-6.839, 4.667, 12.971], [-5.596, 2.154, 12.971], [-10.57, 0.0, 12.971], [-9.326, 3.59, 12.971], [-14.3, 1.436, 12.971], [-13.057, 5.026, 12.971], [-11.813, 2.513, 12.971], [-16.787, 0.359, 12.971], [-15.544, 3.949, 12.971], [-19.274, 5.385, 12.971], [-18.031, 2.872, 12.971], [-1.244, 2.513, 10.958], [0.0, 0.0, 10.958], [-19.896, 3.59, 10.958], [-3.73, 1.436, 10.958], [-2.487, 5.026, 10.958], [-7.461, 2.872, 10.958], [-6.218, 0.359, 10.958], [-4.974, 3.949, 10.958], [-9.948, 1.795, 10.958], [-8.705, 5.385, 10.958], [-13.679, 3.231, 10.958], [-12.435, 0.718, 10.958], [-11.192, 4.308, 10.958], [-16.166, 2.154, 10.958], [-14.922, 5.744, 10.958], [-18.653, 1.077, 10.958], [-17.409, 4.667, 10.958], [-0.622, 4.308, 8.95], [-20.518, 1.795, 8.95], [-19.274, 5.385, 8.95], [-3.109, 3.231, 8.95], [-1.865, 0.718, 8.95], [-6.839, 4.667, 8.95], [-5.596, 2.154, 8.95], [-4.352, 5.744, 8.95], [-9.326, 3.59, 8.95], [-8.083, 1.077, 8.95], [-13.057, 5.026, 8.95], [-11.813, 2.513, 8.95], [-10.57, 0.0, 8.95], [-15.544, 3.949, 8.95], [-14.3, 1.436, 8.95], [-18.031, 2.872, 8.95], [-16.787, 0.359, 8.95], [0.0, 0.0, 7.0], [-19.896, 3.59, 7.0], [-18.653, 1.077, 7.0], [-2.487, 5.026, 7.0], [-1.244, 2.513, 7.0], [-6.218, 0.359, 7.0], [-4.974, 3.949, 7.0], [-3.73, 1.436, 7.0], [-8.705, 5.385, 7.0], [-7.461, 2.872, 7.0], [-12.435, 0.718, 7.0], [-11.192, 4.308, 7.0], [-9.948, 1.795, 7.0], [-14.922, 5.744, 7.0], [-13.679, 3.231, 7.0], [-17.409, 4.667, 7.0], [-16.166, 2.154, 7.0]]}, "structure_after_dft": {"cell_A": [[0.0, 6.103, 0.0], [-21.14, 0.0, 0.0], [0.0, 0.0, 26.825]], "symbols": ["Pt", "S", "S", "Pt", "S", "S", "Pt", "S", "S", "Pt", "S", "S", "Pt", "S", "S", "Pt", "S", "S", "Pt", "S", "S", "Pt", "S", "S", "Pt", "S", "S", "Pt", "S", "S", "Pt", "S", "S", "Pt", "S", "S", "Pt", "Pt", "Pt", "Pt", "Pt", "Pt", "Pt", "Pt", "Pt", "Pt", "Pt", "Pt", "Pt", "Pt", "Pt", "Pt", "Pt", "Pt", "Pt", "Pt", "Pt", "Pt", "Pt", "Pt", "Pt", "Pt", "Pt", "Pt", "Pt", "Pt", "Pt", "Pt", "Pt", "Pt", "Pt", "Pt", "Pt", "Pt", "Pt", "Pt", "Pt", "Pt", "Pt", "Pt", "Pt", "Pt", "Pt", "Pt", "Pt", "Pt", "Pt", "Pt", "Pt", "Pt", "Pt", "Pt", "Pt", "Pt", "Pt", "Pt", "Pt", "Pt", "Pt", "Pt", "Pt", "Pt", "Pt", "Pt", "Pt", "Pt", "Pt", "Pt", "Pt", "Pt", "Pt", "Pt", "Pt", "Pt", "Pt", "Pt", "Pt", "Pt", "Pt", "Pt", "Pt"], "positions_A": [[-21.435, 4.122, 18.367], [-21.31, 6.174, 19.599], [-19.87, 5.066, 16.864], [-23.164, 7.182, 18.462], [-23.134, 9.21, 19.738], [-21.546, 8.225, 17.11], [-17.861, 4.168, 18.079], [-17.836, 6.17, 19.326], [-15.973, 5.272, 16.867], [-19.624, 7.18, 18.192], [-19.539, 9.234, 19.421], [-17.81, 8.158, 16.858], [-14.241, 4.274, 18.236], [-14.258, 6.323, 19.46], [-12.351, 5.329, 16.963], [-16.042, 7.266, 18.17], [-16.062, 9.338, 19.373], [-14.166, 8.399, 17.003], [-10.679, 4.305, 18.386], [-10.766, 6.31, 19.664], [-8.878, 5.325, 17.233], [-12.438, 7.346, 18.306], [-12.502, 9.414, 19.557], [-10.578, 8.343, 17.163], [-7.212, 4.242, 18.486], [-7.205, 6.264, 19.769], [-5.514, 5.192, 17.055], [-8.942, 7.328, 18.495], [-8.978, 9.366, 19.763], [-7.215, 8.367, 17.22], [-3.767, 4.152, 18.449], [-3.791, 6.152, 19.724], [-2.083, 5.162, 17.205], [-5.484, 7.234, 18.452], [-5.494, 9.271, 19.748], [-3.754, 8.172, 17.202], [-2.462, 5.018, 15.012], [-1.182, 2.48, 15.0], [0.032, -0.013, 14.958], [-4.989, 3.972, 14.987], [-3.74, 1.491, 15.021], [-8.731, 5.375, 15.021], [-7.449, 2.79, 15.036], [-6.211, 0.314, 14.988], [-11.239, 4.307, 14.951], [-10.003, 1.829, 15.013], [-14.893, 5.754, 14.914], [-13.683, 3.179, 14.956], [-12.444, 0.672, 14.965], [-17.408, 4.718, 15.016], [-16.194, 2.192, 14.95], [-19.862, 3.617, 14.943], [-18.679, 1.113, 14.949], [-1.865, 0.718, 12.948], [-0.622, 4.308, 12.948], [-20.518, 1.795, 12.948], [-4.352, 5.744, 12.948], [-3.109, 3.231, 12.948], [-8.083, 1.077, 12.948], [-6.839, 4.667, 12.948], [-5.596, 2.154, 12.948], [-10.57, 0.0, 12.948], [-9.326, 3.59, 12.948], [-14.3, 1.436, 12.948], [-13.057, 5.026, 12.948], [-11.813, 2.513, 12.948], [-16.787, 0.359, 12.948], [-15.544, 3.949, 12.948], [-19.274, 5.385, 12.948], [-18.031, 2.872, 12.948], [-1.244, 2.513, 10.965], [0.0, 0.0, 10.965], [-19.896, 3.59, 10.965], [-3.73, 1.436, 10.965], [-2.487, 5.026, 10.965], [-7.461, 2.872, 10.965], [-6.218, 0.359, 10.965], [-4.974, 3.949, 10.965], [-9.948, 1.795, 10.965], [-8.705, 5.385, 10.965], [-13.679, 3.231, 10.965], [-12.435, 0.718, 10.965], [-11.192, 4.308, 10.965], [-16.166, 2.154, 10.965], [-14.922, 5.744, 10.965], [-18.653, 1.077, 10.965], [-17.409, 4.667, 10.965], [-0.622, 4.308, 8.997], [-20.518, 1.795, 8.997], [-19.274, 5.385, 8.997], [-3.109, 3.231, 8.997], [-1.865, 0.718, 8.997], [-6.839, 4.667, 8.997], [-5.596, 2.154, 8.997], [-4.352, 5.744, 8.997], [-9.326, 3.59, 8.997], [-8.083, 1.077, 8.997], [-13.057, 5.026, 8.997], [-11.813, 2.513, 8.997], [-10.57, 0.0, 8.997], [-15.544, 3.949, 8.997], [-14.3, 1.436, 8.997], [-18.031, 2.872, 8.997], [-16.787, 0.359, 8.997], [0.0, 0.0, 7.062], [-19.896, 3.59, 7.062], [-18.653, 1.077, 7.062], [-2.487, 5.026, 7.062], [-1.244, 2.513, 7.062], [-6.218, 0.359, 7.062], [-4.974, 3.949, 7.062], [-3.73, 1.436, 7.062], [-8.705, 5.385, 7.062], [-7.461, 2.872, 7.062], [-12.435, 0.718, 7.062], [-11.192, 4.308, 7.062], [-9.948, 1.795, 7.062], [-14.922, 5.744, 7.062], [-13.679, 3.231, 7.062], [-17.409, 4.667, 7.062], [-16.166, 2.154, 7.062]]}}, {"contact_thickness": "6 planes", "contact_strains": [0.0234, -0.0373], "area_A2": 129.0, "weight": 0.5, "values": {"electron_barrier_eV": 1.203, "hole_barrier_eV": 1.447, "work_function_of_slab_underside_eV": 5.824, "vacuum_level_change_on_adding_sheet_eV": -0.44, "rigid_work_of_separation_J_per_m2": 1.908, "spacing_between_outer_planes_A": 2.079}, "largest_force_eV_per_A": 0.011, "structure_from_learned_potential": {"cell_A": [[0.0, 6.103, 0.0], [-21.14, 0.0, 0.0], [0.0, 0.0, 28.843]], "symbols": ["Pt", "S", "S", "Pt", "S", "S", "Pt", "S", "S", "Pt", "S", "S", "Pt", "S", "S", "Pt", "S", "S", "Pt", "S", "S", "Pt", "S", "S", "Pt", "S", "S", "Pt", "S", "S", "Pt", "S", "S", "Pt", "S", "S", "Pt", "Pt", "Pt", "Pt", "Pt", "Pt", "Pt", "Pt", "Pt", "Pt", "Pt", "Pt", "Pt", "Pt", "Pt", "Pt", "Pt", "Pt", "Pt", "Pt", "Pt", "Pt", "Pt", "Pt", "Pt", "Pt", "Pt", "Pt", "Pt", "Pt", "Pt", "Pt", "Pt", "Pt", "Pt", "Pt", "Pt", "Pt", "Pt", "Pt", "Pt", "Pt", "Pt", "Pt", "Pt", "Pt", "Pt", "Pt", "Pt", "Pt", "Pt", "Pt", "Pt", "Pt", "Pt", "Pt", "Pt", "Pt", "Pt", "Pt", "Pt", "Pt", "Pt", "Pt", "Pt", "Pt", "Pt", "Pt", "Pt", "Pt", "Pt", "Pt", "Pt", "Pt", "Pt", "Pt", "Pt", "Pt", "Pt", "Pt", "Pt", "Pt", "Pt", "Pt", "Pt", "Pt", "Pt", "Pt", "Pt", "Pt", "Pt", "Pt", "Pt", "Pt", "Pt", "Pt", "Pt", "Pt", "Pt", "Pt", "Pt", "Pt"], "positions_A": [[-17.646, 0.501, 20.557], [-17.694, 2.535, 21.833], [-15.923, 1.523, 19.281], [-19.374, 3.586, 20.446], [-19.46, 5.591, 21.74], [-17.578, 4.603, 19.289], [-14.198, 0.376, 20.512], [-14.216, 2.403, 21.817], [-12.471, 1.323, 19.268], [-15.917, 3.5, 20.546], [-15.927, 5.523, 21.843], [-14.22, 4.433, 19.133], [-10.749, 0.328, 20.532], [-10.716, 2.355, 21.821], [-9.138, 1.375, 19.184], [-12.486, 3.393, 20.517], [-12.5, 5.401, 21.807], [-10.806, 4.414, 19.268], [-7.211, 0.332, 20.238], [-7.123, 2.385, 21.488], [-5.38, 1.326, 18.919], [-9.018, 3.37, 20.437], [-8.895, 5.424, 21.675], [-7.455, 4.307, 18.934], [-3.607, 0.442, 20.223], [-3.631, 2.513, 21.441], [-1.718, 1.578, 19.08], [-5.445, 3.429, 20.126], [-5.402, 5.443, 21.384], [-3.526, 4.552, 18.942], [0.009, 0.529, 20.369], [-0.059, 2.587, 21.626], [1.86, 1.523, 19.227], [-1.795, 3.563, 20.295], [-1.825, 5.617, 21.53], [0.086, 4.609, 19.035], [-2.458, 5.042, 16.96], [-1.239, 2.434, 17.007], [0.014, -0.053, 16.997], [-4.958, 3.996, 17.021], [-3.765, 1.473, 16.982], [-8.689, 5.384, 16.986], [-7.428, 2.914, 16.971], [-6.251, 0.39, 16.986], [-11.172, 4.3, 17.041], [-9.887, 1.77, 17.039], [-14.901, 5.713, 17.008], [-13.689, 3.255, 17.03], [-12.431, 0.78, 17.058], [-17.416, 4.66, 17.05], [-16.137, 2.076, 17.073], [-19.93, 3.588, 16.99], [-18.689, 1.131, 17.059], [-1.865, 0.718, 14.991], [-0.622, 4.308, 14.991], [-20.518, 1.795, 14.991], [-4.352, 5.744, 14.991], [-3.109, 3.231, 14.991], [-8.083, 1.077, 14.991], [-6.839, 4.667, 14.991], [-5.596, 2.154, 14.991], [-10.57, 0.0, 14.991], [-9.326, 3.59, 14.991], [-14.3, 1.436, 14.991], [-13.057, 5.026, 14.991], [-11.813, 2.513, 14.991], [-16.787, 0.359, 14.991], [-15.544, 3.949, 14.991], [-19.274, 5.385, 14.991], [-18.031, 2.872, 14.991], [-1.244, 2.513, 12.974], [0.0, 0.0, 12.974], [-19.896, 3.59, 12.974], [-3.73, 1.436, 12.974], [-2.487, 5.026, 12.974], [-7.461, 2.872, 12.974], [-6.218, 0.359, 12.974], [-4.974, 3.949, 12.974], [-9.948, 1.795, 12.974], [-8.705, 5.385, 12.974], [-13.679, 3.231, 12.974], [-12.435, 0.718, 12.974], [-11.192, 4.308, 12.974], [-16.166, 2.154, 12.974], [-14.922, 5.744, 12.974], [-18.653, 1.077, 12.974], [-17.409, 4.667, 12.974], [-0.622, 4.308, 10.96], [-20.518, 1.795, 10.96], [-19.274, 5.385, 10.96], [-3.109, 3.231, 10.96], [-1.865, 0.718, 10.96], [-6.839, 4.667, 10.96], [-5.596, 2.154, 10.96], [-4.352, 5.744, 10.96], [-9.326, 3.59, 10.96], [-8.083, 1.077, 10.96], [-13.057, 5.026, 10.96], [-11.813, 2.513, 10.96], [-10.57, 0.0, 10.96], [-15.544, 3.949, 10.96], [-14.3, 1.436, 10.96], [-18.031, 2.872, 10.96], [-16.787, 0.359, 10.96], [0.0, 0.0, 8.95], [-19.896, 3.59, 8.95], [-18.653, 1.077, 8.95], [-2.487, 5.026, 8.95], [-1.244, 2.513, 8.95], [-6.218, 0.359, 8.95], [-4.974, 3.949, 8.95], [-3.73, 1.436, 8.95], [-8.705, 5.385, 8.95], [-7.461, 2.872, 8.95], [-12.435, 0.718, 8.95], [-11.192, 4.308, 8.95], [-9.948, 1.795, 8.95], [-14.922, 5.744, 8.95], [-13.679, 3.231, 8.95], [-17.409, 4.667, 8.95], [-16.166, 2.154, 8.95], [-20.518, 1.795, 7.0], [-19.274, 5.385, 7.0], [-18.031, 2.872, 7.0], [-1.865, 0.718, 7.0], [-0.622, 4.308, 7.0], [-5.596, 2.154, 7.0], [-4.352, 5.744, 7.0], [-3.109, 3.231, 7.0], [-8.083, 1.077, 7.0], [-6.839, 4.667, 7.0], [-11.813, 2.513, 7.0], [-10.57, 0.0, 7.0], [-9.326, 3.59, 7.0], [-14.3, 1.436, 7.0], [-13.057, 5.026, 7.0], [-16.787, 0.359, 7.0], [-15.544, 3.949, 7.0]]}, "structure_after_dft": {"cell_A": [[0.0, 6.103, 0.0], [-21.14, 0.0, 0.0], [0.0, 0.0, 28.843]], "symbols": ["Pt", "S", "S", "Pt", "S", "S", "Pt", "S", "S", "Pt", "S", "S", "Pt", "S", "S", "Pt", "S", "S", "Pt", "S", "S", "Pt", "S", "S", "Pt", "S", "S", "Pt", "S", "S", "Pt", "S", "S", "Pt", "S", "S", "Pt", "Pt", "Pt", "Pt", "Pt", "Pt", "Pt", "Pt", "Pt", "Pt", "Pt", "Pt", "Pt", "Pt", "Pt", "Pt", "Pt", "Pt", "Pt", "Pt", "Pt", "Pt", "Pt", "Pt", "Pt", "Pt", "Pt", "Pt", "Pt", "Pt", "Pt", "Pt", "Pt", "Pt", "Pt", "Pt", "Pt", "Pt", "Pt", "Pt", "Pt", "Pt", "Pt", "Pt", "Pt", "Pt", "Pt", "Pt", "Pt", "Pt", "Pt", "Pt", "Pt", "Pt", "Pt", "Pt", "Pt", "Pt", "Pt", "Pt", "Pt", "Pt", "Pt", "Pt", "Pt", "Pt", "Pt", "Pt", "Pt", "Pt", "Pt", "Pt", "Pt", "Pt", "Pt", "Pt", "Pt", "Pt", "Pt", "Pt", "Pt", "Pt", "Pt", "Pt", "Pt", "Pt", "Pt", "Pt", "Pt", "Pt", "Pt", "Pt", "Pt", "Pt", "Pt", "Pt", "Pt", "Pt", "Pt", "Pt", "Pt", "Pt"], "positions_A": [[-17.645, 0.504, 20.502], [-17.682, 2.545, 21.767], [-15.919, 1.547, 19.227], [-19.382, 3.582, 20.386], [-19.472, 5.586, 21.665], [-17.58, 4.604, 19.236], [-14.185, 0.413, 20.456], [-14.194, 2.45, 21.751], [-12.453, 1.348, 19.207], [-15.914, 3.524, 20.492], [-15.906, 5.546, 21.774], [-14.218, 4.472, 19.057], [-10.724, 0.36, 20.467], [-10.696, 2.388, 21.742], [-9.106, 1.404, 19.115], [-12.466, 3.433, 20.45], [-12.492, 5.431, 21.726], [-10.781, 4.443, 19.207], [-7.184, 0.36, 20.199], [-7.1, 2.412, 21.428], [-5.374, 1.336, 18.865], [-8.995, 3.404, 20.372], [-8.871, 5.454, 21.606], [-7.43, 4.347, 18.868], [-3.605, 0.443, 20.176], [-3.624, 2.512, 21.382], [-1.734, 1.576, 19.005], [-5.421, 3.448, 20.086], [-5.398, 5.449, 21.335], [-3.538, 4.55, 18.873], [-0.003, 0.52, 20.307], [-0.065, 2.588, 21.559], [1.858, 1.514, 19.17], [-1.805, 3.553, 20.24], [-1.821, 5.601, 21.464], [0.082, 4.605, 18.963], [-2.461, 5.047, 16.919], [-1.246, 2.466, 16.96], [-0.006, -0.046, 16.972], [-4.97, 3.994, 17.018], [-3.757, 1.475, 16.957], [-8.675, 5.372, 16.965], [-7.429, 2.899, 16.951], [-6.244, 0.39, 16.958], [-11.166, 4.291, 17.013], [-9.886, 1.756, 17.006], [-14.911, 5.694, 16.996], [-13.693, 3.252, 16.995], [-12.448, 0.772, 17.027], [-17.432, 4.659, 17.022], [-16.146, 2.063, 17.041], [-19.941, 3.591, 16.961], [-18.709, 1.118, 17.021], [-1.865, 0.718, 14.954], [-0.622, 4.308, 14.954], [-20.518, 1.795, 14.954], [-4.352, 5.744, 14.954], [-3.109, 3.231, 14.954], [-8.083, 1.077, 14.954], [-6.839, 4.667, 14.954], [-5.596, 2.154, 14.954], [-10.57, 0.0, 14.954], [-9.326, 3.59, 14.954], [-14.3, 1.436, 14.954], [-13.057, 5.026, 14.954], [-11.813, 2.513, 14.954], [-16.787, 0.359, 14.954], [-15.544, 3.949, 14.954], [-19.274, 5.385, 14.954], [-18.031, 2.872, 14.954], [-1.244, 2.513, 12.966], [0.0, 0.0, 12.966], [-19.896, 3.59, 12.966], [-3.73, 1.436, 12.966], [-2.487, 5.026, 12.966], [-7.461, 2.872, 12.966], [-6.218, 0.359, 12.966], [-4.974, 3.949, 12.966], [-9.948, 1.795, 12.966], [-8.705, 5.385, 12.966], [-13.679, 3.231, 12.966], [-12.435, 0.718, 12.966], [-11.192, 4.308, 12.966], [-16.166, 2.154, 12.966], [-14.922, 5.744, 12.966], [-18.653, 1.077, 12.966], [-17.409, 4.667, 12.966], [-0.622, 4.308, 10.988], [-20.518, 1.795, 10.988], [-19.274, 5.385, 10.988], [-3.109, 3.231, 10.988], [-1.865, 0.718, 10.988], [-6.839, 4.667, 10.988], [-5.596, 2.154, 10.988], [-4.352, 5.744, 10.988], [-9.326, 3.59, 10.988], [-8.083, 1.077, 10.988], [-13.057, 5.026, 10.988], [-11.813, 2.513, 10.988], [-10.57, 0.0, 10.988], [-15.544, 3.949, 10.988], [-14.3, 1.436, 10.988], [-18.031, 2.872, 10.988], [-16.787, 0.359, 10.988], [0.0, 0.0, 9.019], [-19.896, 3.59, 9.019], [-18.653, 1.077, 9.019], [-2.487, 5.026, 9.019], [-1.244, 2.513, 9.019], [-6.218, 0.359, 9.019], [-4.974, 3.949, 9.019], [-3.73, 1.436, 9.019], [-8.705, 5.385, 9.019], [-7.461, 2.872, 9.019], [-12.435, 0.718, 9.019], [-11.192, 4.308, 9.019], [-9.948, 1.795, 9.019], [-14.922, 5.744, 9.019], [-13.679, 3.231, 9.019], [-17.409, 4.667, 9.019], [-16.166, 2.154, 9.019], [-20.518, 1.795, 7.08], [-19.274, 5.385, 7.08], [-18.031, 2.872, 7.08], [-1.865, 0.718, 7.08], [-0.622, 4.308, 7.08], [-5.596, 2.154, 7.08], [-4.352, 5.744, 7.08], [-3.109, 3.231, 7.08], [-8.083, 1.077, 7.08], [-6.839, 4.667, 7.08], [-11.813, 2.513, 7.08], [-10.57, 0.0, 7.08], [-9.326, 3.59, 7.08], [-14.3, 1.436, 7.08], [-13.057, 5.026, 7.08], [-16.787, 0.359, 7.08], [-15.544, 3.949, 7.08]]}}], "notes_on_the_results": {"notes": ["the sheet is chemically bound, by over 1 J/m², so mixed states may lie in its gap, and the barriers only say where the free sheet's edges would lie"]}, "run_times": ["starting structure from the learned potential PET-MAD, 2 runs (121 to 138 atoms): 132 to 147 s each on 16 vCPUs (AMD EPYC).", "r²SCAN+rVV10 relaxation in our DFT code, 2 runs (121 to 138 atoms): 744 to 1,486 s each on 60 vCPUs (AMD EPYC, Intel Xeon).", "r²SCAN+rVV10 single point in our DFT code, 2 runs (121 to 138 atoms): 220 to 299 s each on 60 vCPUs (AMD EPYC, Intel Xeon).", "r²SCAN+rVV10 single points on the whole and its two parts in our DFT code, 2 runs (121 to 138 atoms): 602 to 1,658 s each on 60 vCPUs (Intel Xeon)."]}